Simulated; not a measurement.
{"formula": "Mg3PN", "space_group": "P4/mbm", "property": "electronic permittivity and Born charges", "method": {"name": "HSE06 perturbation theory, with the ions held, on the structure from r²SCAN", "program": "dft", "known_error": "In our tests of HSE06 on 19 crystals without moments, the electronic permittivity was typically 2% from the measured one, and at worst 35% too low."}, "notes": ["The indices and the reflectance, at normal incidence, hold well below the gap and above the vibrations, and the polarisability is by Clausius and Mossotti's relation. A single permittivity is a mean over directions, and the single index and the reflectance follow from the mean electronic permittivity. The principal indices are listed lowest first, and the birefringence is their spread.", "Tensors have x along a and y in the plane of a and b, and a Born tensor is that of the atom at its site's listed position, with a row for each direction of the field. An element's sites are numbered in the structure's order.", "The structure's stability wasn't tested in HSE06.", "The remaining notes are on the crystal's structure and ground state.", "The gap in r²SCAN is typically 20 to 30% too narrow, by our tests."], "values": {"electronic_permittivity": 7.64, "refractive_index": 2.76, "principal_refractive_indices": [2.759, 2.759, 2.772], "birefringence": 0.013, "reflectance_below_the_gap": 0.22, "electronic_polarisability_Å3_per_formula_unit": 11.8, "electronic_permittivity_tensor": [[7.61, 0, 0], [0, 7.61, 0], [0, 0, 7.68]], "born_charges_e": [{"site": "Mg1", "mean": 2.29, "tensor": [[2.57, -0.01, 0], [0.01, 2.57, 0], [0, 0, 1.72]]}, {"site": "Mg2", "mean": 2.22, "tensor": [[2.05, 0.36, 0], [0.36, 2.05, 0], [0, 0, 2.56]]}, {"site": "P", "mean": -3.36, "tensor": [[-3.31, -0.05, 0], [-0.05, -3.31, 0], [0, 0, -3.46]]}, {"site": "N", "mean": -3.36, "tensor": [[-3.36, 0.24, 0], [-0.24, -3.36, 0], [0, 0, -3.37]]}]}, "structure": {"cell": {"a": 5.858, "c": 4.184}, "sites": [["Mg", "2a", 0, 0, 0], ["Mg", "4h", 0.2059, 0.7059, 0.5], ["P", "2d", 0, 0.5, 0], ["N", "2b", 0, 0, 0.5]], "relaxed_in": "r²SCAN", "starting_structure": "a calculated one from the Open Quantum Materials Database"}, "ground_state": {"method": "r²SCAN", "program": "dft", "energy_above_hull_meV_per_atom": 0, "magnetic_order": "none"}, "run_times": {"this_property": ["HSE06 single point (10 atoms, 45 k-points): 9 s on 16 vCPUs (AMD EPYC).", "HSE06 DFPT permittivity and Born charges with their ground state (10 atoms, 45 k-points, 640-point k-mesh for the field's response in a reduced basis, 1,400-point k-mesh for the sum of the electric susceptibility, 12-point k-mesh for the exact exchange in that response): 6.3 min on 16 vCPUs (AMD EPYC).", "Together these used 1.7 vCPU-hours."]}}